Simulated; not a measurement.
{"formula": "Li2Te", "space_group": "Fm-3m", "property": "relaxed structure and ground state", "method": {"name": "BEEF-vdW", "program": "VASP 6.6.1", "in_general": "The crystal is relaxed with density functional theory in VASP, a plane-wave PAW code, using BEEF-vdW, a nonlocal van der Waals functional that was trained on molecules, solids and surfaces, with spin. DFT starts from a learned potential's guess (PET-MAD or PET-OMat) where that lies near the starting structure, and from the starting structure too where the guess goes far. A few collinear magnetic orders are tried wherever a moment survives, and the relaxation keeps the starting symmetry unless such an order lowers it. All this is at 0 K, for perfectly ordered crystals, without zero-point energy, spin–orbit coupling or a Hubbard U. VASP gives the energies, forces and stresses, and our own optimiser moves the atoms and the cell, with the stress corrected for the finite cutoff.", "caveats": ["Spin–orbit coupling, which is left out, may narrow this gap. In our tests on 257 tellurides, pooled over methods from PBE and r²SCAN to hybrids and G₀W₀, it took 0.2 eV off the gap in the median, and up to 0.6."]}, "structure": {"cell": {"a": 6.534}, "sites": [["Li", "8c", 0.25, 0.25, 0.25], ["Te", "4a", 0, 0, 0]], "relaxed_in": "BEEF-vdW", "starting_structure": "a measured one from the Crystallography Open Database", "before_relaxation": {"space_group": "Fm-3m", "cell": {"a": 6.504}, "sites": [["Li", "8c", 0.25, 0.25, 0.25], ["Te", "4a", 0, 0, 0]]}}, "values": {"volume_Å3_per_atom": 23.25, "density_g_per_cm3": 3.37, "formation_energy_eV_per_atom": -1.049, "band_gap_eV": 2.67, "least_direct_gap_eV": 3.29, "magnetic_order": "none"}, "measured": ["Measured at an unlisted temperature: a = 6.504 Å (Zintl et al., Zeitschrift für Elektrochemie und angewandte physikalische Chemie 40, 588, 1934; COD 1010875). Cells that old were often given in kX units, and so may be 0.2% too short. The relaxed volume is 1.4% larger."], "notes_on_the_results": {"notes": ["Relaxed Li₂Te: space group Fm-3m, 3 atoms in the primitive cell, 23.25 Å³ per atom, 3.37 g/cm³", "Neighbours: Li has 4 Te at 2.83 Å [LiTe₄ tetrahedron]. Te has 8 Li at 2.83 Å [TeLi₈ cube]. The shortest Li–Li distance is 3.27 Å.", "Formation energy: −1.049 eV per atom, from bcc Li (space group Im-3m) and trigonal Te (space group P3_121).", "Magnetism: no moments survive from a start with parallel spins.", "Band gap (BEEF-vdW): 2.67 eV, indirect, from Γ to X. The least direct gap is 3.29 eV, at Γ. Spin–orbit coupling, which is left out, may narrow this gap. In our tests on 257 tellurides, pooled over methods from PBE and r²SCAN to hybrids and G₀W₀, it took 0.2 eV off the gap in the median, and up to 0.6."]}, "run_times": {"this_calculation": ["VASP, BEEF-vdW single point, 2 runs (3 atoms): 13 s (4×4×4 k-mesh, spin-polarised, light settings) and 13 s (7×7×7 k-mesh) on 16 vCPUs (Intel Xeon).", "The learned potential PET-OMat, finite-difference Hessian to precondition DFT's relaxation (3 atoms): 11 s on 4 vCPUs (AMD EPYC).", "VASP, BEEF-vdW relaxation (3 atoms, 4×4×4 k-mesh, 3 steps): 30 s on 16 vCPUs (Intel Xeon).", "VASP, BEEF-vdW single point with band energies (3 atoms, 5×5×5 k-mesh, bands at 65 k-points): 26 s on 16 vCPUs (AMD EPYC).", "Together these used 23 vCPU-minutes."]}}